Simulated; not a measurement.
{"formula": "In2VTe4", "space_group": "P-3m1", "property": "surface energy and band edges", "of": {"face": "(0 0 0 1)", "termination": "Te, with In at 1.35 Å beneath it as cut"}, "method": {"name": "r²SCAN+rVV10 on a slab, with HSE06 for the band edges that are marked so", "program": "dft", "known_error": "Magnets with a gap are untested, and on ten faces of other crystals ionisation energies were on average 0.8 eV too low in r²SCAN and 0.4 eV off in HSE06, and up to 1.7 and 1.1 too low."}, "notes": ["The slab was started in the crystal's magnetic order, and no other was tried at the face.", "Layers, chains or molecules can stay where the learned potential left them, with forces under the limit, so the outer atoms' moves are unsure.", "The moments are sizes, for each element's outermost atoms, however deep those lie. Each is within a sphere whose radius is about 0.4 of its atom's shortest bond, so a change in that bond at the face changes the value by that alone.", "The cut breaks no bond between nearest neighbours.", "The slab's atoms weren't shaken in DFT, so any distortion that orders the orbitals at the face may have been missed. In our tests with a U on six faces whose ions have a choice of orbitals, shaking lowered two surface energies, by 12 and 23%.", "The slab is bare and stoichiometric. A learned potential (PET-OMat) chose its cut and starting positions, from which r²SCAN+rVV10 relaxed it, with its middle held. A reconstruction may have been missed.", "The values leave out spin–orbit coupling.", "The remaining notes are on the crystal's structure and ground state.", "Without a U, the gap in r²SCAN+rVV10 of a compound with moments on an open d shell can be several times too narrow.", "r²SCAN+rVV10 can choose the wrong magnetic order, or give one to a crystal that really has none."], "caution": "The crystal's structure or ground state is in some doubt; see the notes after the results.", "values": {"surface_energy_J_per_m2": 0.13, "cleavage_energy_meV_per_A2": 15.7, "ionisation_energy_eV": 4.5, "electron_affinity_eV": 3.97, "ionisation_energy_hse06_eV": 5.01, "electron_affinity_hse06_eV": 3.88, "gap_at_face_eV": 0.54, "tensile_surface_stress_averaged_over_directions_N_per_m": 0.0, "outer_atoms_move_out_from_slab_middle_A": {"Te": 0.0}, "moment_within_spheres_of_topmost_atoms_μB": {"V": 2.6}, "their_moment_within_spheres_in_the_crystal_μB": {"V": 2.6}}, "structure": {"cell": {"a": 4.322, "c": 14.255}, "sites": [["In", "2d", "1/3", "2/3", 0.2863], ["V", "1a", 0, 0, 0], ["Te", "2d", "1/3", "2/3", 0.0948], ["Te", "2d", "1/3", "2/3", 0.6187]], "relaxed_in": "r²SCAN+rVV10", "starting_structure": "a calculated one, made by putting other elements into a structure from the Materials Project or the Crystallography Open Database and relaxing it with the learned potential PET-OMat", "slab": {"atoms": 28, "thickness_A": 57.0, "surface_cell": {"a": 4.32, "b": 4.32, "gamma": 120.0}}}, "ground_state": {"method": "r²SCAN+rVV10", "program": "dft", "energy_above_hull_meV_per_atom": 0, "magnetic_order": "antiferromagnetic", "kind_of_order_is_decided_in_this_method": false}, "notes_on_the_results": {"notes": ["The remaining notes are on the crystal's structure and ground state.", "The magnetic order is undecided, since the lowest states are too close to rank with confidence.", "The gap depends on the order: in r²SCAN+rVV10 and on the same k-points, another state, with a net moment of 3.0 μB per formula unit, has a gap that is 0.20 eV narrower."]}, "run_times": {"this_property": ["The learned potential PET-OMat, first guess at the structure, which DFT may not use (14 atoms): 9 s on 4 vCPUs (AMD EPYC).", "The learned potential PET-OMat, screening and relaxations of candidate slabs (at most 96 atoms, 14 faces): 5.1 min on 16 vCPUs (AMD EPYC).", "r²SCAN+rVV10 relaxation in a fixed cell (14 atoms, 36 k-points, spin-polarised, cell with vacuum, 2 steps): 31 s on 4 vCPUs (Intel Xeon 6975P-C).", "r²SCAN+rVV10 single point, 2 runs (14 atoms, spin-polarised): 20 s (98 k-points) and 32 s (49 k-points, cell with vacuum) on 4 vCPUs.", "r²SCAN+rVV10 relaxation in a fixed cell (28 atoms, 36 k-points, spin-polarised, cell with vacuum, 2 steps): 32 s on 16 vCPUs (AMD EPYC).", "r²SCAN+rVV10 single point (28 atoms, 49 k-points, spin-polarised, cell with vacuum): 35 s on 16 vCPUs (AMD EPYC).", "r²SCAN+rVV10 single point (14 atoms, 16 k-points, spin-polarised, cell with vacuum): 16 s on 4 vCPUs (AMD EPYC).", "r²SCAN+rVV10 single point with band energies (28 atoms, 49 k-points, bands at 16 k-points, spin-polarised, cell with vacuum): 61 s on 16 vCPUs (AMD EPYC).", "r²SCAN+rVV10 single point with band energies, 2 runs (14 atoms, bands at 1 k-point, spin-polarised): 13 s (25 k-points) and 15 s (49 k-points) on 4 vCPUs (AMD EPYC).", "HSE06 single point with band energies (14 atoms, 25 k-points, bands at 3 k-points, spin-polarised): 56 s on 16 vCPUs (AMD EPYC).", "HSE06 single point (14 atoms, 16 k-points, spin-polarised, cell with vacuum): 67 s on 16 vCPUs (AMD EPYC).", "Together these used 2.6 vCPU-hours."]}}